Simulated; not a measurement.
{"series": "Pt on C's site in different crystals", "what_changes": "the host, in order of its band gap", "about": "These values are gathered from the members' own records, and the series may have further members that aren't given here. A pair of members is compared in the methods that have both. The methods disagree on it if two put it in opposite orders, each by more than any stated margin, and it's otherwise too close to tell if one is within that margin. Signs are counted likewise. A percentage is null where the mean size is within the margin. Agreement between methods doesn't show that they're right.", "quantities": [{"quantity": "the donor level, at which it stops being positive, in eV below the conduction-band bottom", "methods_and_checks": ["Each member is one guest atom in a supercell at one k-point, corrected for the cell's size, and usually by a larger cell in r²SCAN, which in narrow gaps has four. With VASP its structures were searched for in PBEsol and relaxed in r²SCAN, with rVV10 where that is named. The hybrids HSE06 and DD-RSH-CAM, in our DFT code, start mainly from those and from each other's, and r²SCAN's levels are set against HSE06's band edges, so the three aren't independent. Spin–orbit coupling is left out. Where an element has several sites, members may be on different ones. A value that isn't settled is left out, and the members' own records have further doubts. On 104 measured levels r²SCAN was 14% of the gap off on average, which passed our mark. It missed on 3d metals on a site and in Ge. On 105 measured levels HSE06 was 13% of the gap off on average, which passed our mark. It missed on 3d metals on a site, on interstitials and in Ge. On 98 measured levels DD-RSH-CAM was 16% of the gap off on average, which passed our mark. It missed on 3d metals on a site, on interstitials, in Ge, on single acceptors, on interstitial hydrogen and on 3d metals. The tests of the method as it's run here weren't blind: the calculation, and our rules for which values count, were refined after results on those cases had been seen, though nothing was fitted to them. In earlier blind tests against measurement, all three passed our mark on hydrogen and missed it on single donors, and r²SCAN passed it on 3d metals and missed it on single acceptors. A level in the gap is never negative, so the tally of signs says nothing here."], "members": [{"member": "SiC (F-43m)", "r²SCAN": 0.09, "HSE06": 0.21, "DD-RSH-CAM": 0.29}, {"member": "SiC (P6_3mc)", "r²SCAN": 0.76, "HSE06": 0.9, "DD-RSH-CAM": 0.96}, {"member": "C (Fd-3m)", "r²SCAN": 2.66, "HSE06": 2.86, "DD-RSH-CAM": 2.91}, {"member": "Si2CN4 (Aea2)", "note": "It rests on a trapped carrier's orbital in r²SCAN.", "r²SCAN": 5.1, "HSE06": 5.4, "DD-RSH-CAM": 5.6}], "agreement": {"margin": 0.05, "all methods": {"on_each_member's_sign": {"agree": 4, "disagree": 0}, "on_each_pair's_order": {"agree": 6, "disagree": 0}}, "HSE06 against r²SCAN": {"on_each_member's_sign": {"agree": 4, "disagree": 0}, "on_each_pair's_order": {"agree": 6, "disagree": 0}, "mean_difference": 0.19, "mean_absolute_difference_as_percent_of_the_mean_size": 8.8, "mean_absolute_difference_in_changes_between_members_as_percent_of_their_mean_size": 3.5}, "DD-RSH-CAM against r²SCAN": {"on_each_member's_sign": {"agree": 4, "disagree": 0}, "on_each_pair's_order": {"agree": 6, "disagree": 0}, "mean_difference": 0.287, "mean_absolute_difference_as_percent_of_the_mean_size": 13.4, "mean_absolute_difference_in_changes_between_members_as_percent_of_their_mean_size": 5.6}}}, {"quantity": "the acceptor level, at which it turns negative, in eV above the valence-band top", "methods_and_checks": ["Each member is one guest atom in a supercell at one k-point, corrected for the cell's size, and usually by a larger cell in r²SCAN, which in narrow gaps has four. With VASP its structures were searched for in PBEsol and relaxed in r²SCAN, with rVV10 where that is named. The hybrids HSE06 and DD-RSH-CAM, in our DFT code, start mainly from those and from each other's, and r²SCAN's levels are set against HSE06's band edges, so the three aren't independent. Spin–orbit coupling is left out. Where an element has several sites, members may be on different ones. A value that isn't settled is left out, and the members' own records have further doubts. On 104 measured levels r²SCAN was 14% of the gap off on average, which passed our mark. It missed on 3d metals on a site and in Ge. On 105 measured levels HSE06 was 13% of the gap off on average, which passed our mark. It missed on 3d metals on a site, on interstitials and in Ge. On 98 measured levels DD-RSH-CAM was 16% of the gap off on average, which passed our mark. It missed on 3d metals on a site, on interstitials, in Ge, on single acceptors, on interstitial hydrogen and on 3d metals. The tests of the method as it's run here weren't blind: the calculation, and our rules for which values count, were refined after results on those cases had been seen, though nothing was fitted to them. In earlier blind tests against measurement, all three passed our mark on hydrogen and missed it on single donors, and r²SCAN passed it on 3d metals and missed it on single acceptors. A level in the gap is never negative, so the tally of signs says nothing here."], "members": [{"member": "SiC (F-43m)", "note": "None was found in each method."}, {"member": "SiC (P6_3mc)", "note": "None was found in r²SCAN.", "HSE06": 3.13, "DD-RSH-CAM": 3.27}, {"member": "C (Fd-3m)", "r²SCAN": 3.77, "HSE06": 3.73, "DD-RSH-CAM": 3.88}, {"member": "Si2CN4 (Aea2)", "r²SCAN": 3.29, "HSE06": 3.1, "DD-RSH-CAM": 3.82}], "agreement": {"margin": 0.05, "all methods": {"on_each_member's_sign": {"agree": 3, "disagree": 0}, "on_each_pair's_order": {"agree": 2, "disagree": 0, "too_close_to_tell": 1}}, "DD-RSH-CAM against HSE06": {"on_each_member's_sign": {"agree": 3, "disagree": 0}, "on_each_pair's_order": {"agree": 2, "disagree": 0, "too_close_to_tell": 1}, "mean_difference": 0.337, "mean_absolute_difference_as_percent_of_the_mean_size": 10.1, "mean_absolute_difference_in_changes_between_members_as_percent_of_their_mean_size": 92.1}, "r²SCAN against HSE06": {"on_each_member's_sign": {"agree": 2, "disagree": 0}, "on_each_pair's_order": {"agree": 1, "disagree": 0}, "mean_difference": 0.115, "mean_absolute_difference_as_percent_of_the_mean_size": 3.4, "mean_absolute_difference_in_changes_between_members_as_percent_of_their_mean_size": 23.8}}}, {"quantity": "formation energy from the elements at 0 K, with the Fermi level in mid-gap, in eV", "methods_and_checks": ["The guest comes from its element at 0 K, and any atom that it replaces returns to its own, so no compound limits their chemical potentials. The Fermi level is in the middle of HSE06's gap, and each method has its own lowest charge there. The elements have r²SCAN's structures and magnetic orders in each method, but for weak moments and moves worth under 0.05 eV, and any change that r²SCAN found in a larger supercell is added in each. Unless it's noted otherwise, the r²SCAN and rev-vdW-DF2 values are VASP's, shifted by our DFT code's difference from it on single points in r²SCAN. The HSE06 value comes from the same code and supercells as its levels, with no dispersion forces. The rev-vdW-DF2 value comes from single points in VASP on r²SCAN's structures and spins, at each charge within 0.5 eV of the lowest in r²SCAN. HSE06's and rev-vdW-DF2's formation energies haven't been checked against measurements."], "members": [{"member": "SiC (F-43m)", "note": "HSE06's value rests on elemental Pt, and a hybrid is poorly suited to a metal with partly filled d bands.", "r²SCAN": 2.87, "HSE06": 2.97, "rev-vdW-DF2": 3.02}, {"member": "SiC (P6_3mc)", "note": "HSE06's value rests on elemental Pt, and a hybrid is poorly suited to a metal with partly filled d bands.", "r²SCAN": 3.87, "HSE06": 3.94, "rev-vdW-DF2": 4.05}, {"member": "C (Fd-3m)", "note": "HSE06's value rests on elemental Pt, and a hybrid is poorly suited to a metal with partly filled d bands.", "r²SCAN": 13.03, "HSE06": 12.82, "rev-vdW-DF2": 12.97}, {"member": "Si2CN4 (Aea2)", "note": "HSE06's value rests on elemental Pt, and a hybrid is poorly suited to a metal with partly filled d bands.", "r²SCAN": 4.68, "HSE06": 4.93, "rev-vdW-DF2": 4.62}], "agreement": {"margin": 0.1, "all methods": {"on_each_member's_sign": {"agree": 4, "disagree": 0}, "on_each_pair's_order": {"agree": 6, "disagree": 0}}, "HSE06 against r²SCAN": {"on_each_member's_sign": {"agree": 4, "disagree": 0}, "on_each_pair's_order": {"agree": 6, "disagree": 0}, "mean_difference": 0.0525, "mean_absolute_difference_as_percent_of_the_mean_size": 2.6, "mean_absolute_difference_in_changes_between_members_as_percent_of_their_mean_size": 4.5}, "rev-vdW-DF2 against r²SCAN": {"on_each_member's_sign": {"agree": 4, "disagree": 0}, "on_each_pair's_order": {"agree": 6, "disagree": 0}, "mean_difference": 0.0525, "mean_absolute_difference_as_percent_of_the_mean_size": 1.8, "mean_absolute_difference_in_changes_between_members_as_percent_of_their_mean_size": 3.0}}}]}